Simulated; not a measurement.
{"formula": "CaAlC", "space_group": "R-3m", "property": "optical response and colour of a metal", "method": {"name": "r²SCAN+rVV10", "program": "dft", "known_error": "In our tests on 21 metals, its reflectance near 633 nm missed the measured one by 4 percentage points in the median, but by 19 to 28 in copper, TiN and AuAl₂, and in an earlier test by 38 in VN."}, "notes": ["The spectrum is that of independent particles, without local fields or spin–orbit coupling. The free electrons' damping isn't calculated, but taken as 0.1 eV. The transitions between bands are smeared by 0.1 eV, and their lifetimes, which would smooth peaks and dips, are left out.", "A reflectance is a flat surface's at normal incidence, and the colour is that of its mirror reflection in daylight. They and ε are means over polarisations. The film is free-standing and has that mean ε, and the sunlight is AM1.5G. The sphere is far smaller than the wavelength, and a value for a range is a mean over photon energy. The dip is the lowest clear local minimum from 390 to 750 nm, and its place is only rough.", "Local fields would change ε most for light polarised perpendicular to its layers.", "The lowest plasmon is taken as the first energy at which ε₁ rises through zero with an ε₂ under 2, or under 5 if that zero is sharp. The strongest peak of energy loss can lie far higher. Over 8 eV ε₁ often grazes zero, so the plasmon can be many eV wide, and another zero could have counted. Its energy hasn't been tested against measurement."], "values": {"unscreened_plasma_energy_of_free_electrons_eV": 2.31, "least_unscreened_plasma_energy_over_polarisations_eV": 0.99, "polarisation_of_plasmon_and_onset": "across c", "lowest_plasmon_eV": 15.49, "interband_onset_eV": null, "reflectance_percent": {"450 nm": 23, "550 nm": 21, "633 nm": 22, "650 nm": 22}, "permittivity_at_633_nm": {"ε1": 3.6, "ε2": 6.3}, "dip_in_reflectance": {"wavelength_nm": 500, "reflectance_percent": 20}, "interband_ε2": {"0.5 eV": 23, "0.75 eV": 11, "1 eV": 4.8, "1.25 eV": 6.6, "1.5 eV": 5.7, "2 eV": 6.3, "3 eV": 4.7, "5 eV": 6.1}, "colour_CIELAB": {"L*": 53, "a*": 4, "b*": -3, "C*": 4}, "sunlight_absorbed_by_an_opaque_piece_percent": 66, "daylight_through_a_10_nm_film_percent": 64, "width_of_hyperbolic_range_eV": 0.24, "absorption_of_a_small_sphere_in_water_um2_per_um3": {"400 to 700 nm": 13, "700 to 1350 nm": 15}, "mean_interband_ε2_from_800_to_2500_nm": 8.9}, "structure": {"cell": {"a": 3.503, "c": 28.339}, "sites": [["Ca", "6c", 0, 0, 0.1088], ["Al", "6c", 0, 0, 0.3628], ["C", "6c", 0, 0, 0.2873]], "relaxed_in": "r²SCAN+rVV10", "starting_structure": "a calculated one from the Alexandria database"}, "ground_state": {"method": "r²SCAN+rVV10", "program": "dft", "energy_above_hull_meV_per_atom": 94, "magnetic_order": "none"}, "notes_on_the_results": {"notes": ["The free electrons' plasma energy is 2.31 eV (2.7 across c and 1.0 along c). The plasmon is given for light polarised across c, where the crystal conducts best. That polarisation's ε₁ first rises through zero at 1.74 eV, but with an ε₂ of 3.2 that is too damped to count as a plasmon. With such a loss a zero counts only if its width is under a fifth of its energy, and this one's width is 1.07 eV. The lowest zero that is sharp, or has little loss, is the plasmon at 15.49 eV.", "Up to 8 eV, the mean ε₂ of the transitions between bands has local peaks of 25 at 0.4 eV, 5.4 at 3.2 eV, 6.1 at 4.0 eV and 8.6 at 6.8 eV. For light polarised across c, the ε₂ of the transitions between bands is already over 1 at 0.3 eV, the lowest energy that is looked at, so no onset is given. A clear window, in which it stays under 1 just above the plasmon, is looked for only where the plasmon lies under 5 eV.", "At 633 nm, by axis, ε is 1.6 + 2.1i across c and 7.7 + 15i along c. Depending on the polarisation, it reflects 11% across c and 43% along c, a contrast of 32 points.", "Between 0.5 and 5 eV, a small sphere of it in water absorbs with its most prominent peak at 1.69 eV, where its cross-section for each volume is 20 μm² per μm³ and ε is −0.27 + 3.7i for the polarisation that absorbs most. By 5 eV that cross-section has risen further, to 31. The sphere's plasmon needs ε₁ near −3.5 and a small ε₂.", "From 0.76 eV to 1.00 eV the crystal is hyperbolic: ε₁ is negative for one polarisation and positive for another, and in both larger in size than ε₂. The loss matters least at 0.88 eV, where ε is −11 + 9.7i across c and 10 + 3.8i along c. Its lower end is set by the negative ε₁, and just beyond it ε is −16 + 16i across c. Its upper end is set by the negative ε₁, and just beyond it ε is −6.2 + 6.3i across c."]}, "run_times": {"this_property": ["r²SCAN+rVV10 single point with independent-particle optics (6 atoms, 722 k-points, 361-point k-mesh for the optics, 59 bands, k·p interpolation between the k-points): 47 s on 4 vCPUs (Intel Xeon)."]}}